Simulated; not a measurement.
{"fragment": "Ir(CH2CHCHCH2)Cp", "formula": "IrC9H11", "covered_by": "(Cp)*, 3 in the cell, or 1.6 a nm²", "abbreviations": {"Cp": "cyclopentadienyl, C5H5"}, "face": "Ir(211)", "about": "Part of a network of reactions for the thermal atomic layer deposition of Ir on itself. The slab was cut from the crystal at rev-vdW-DF2's lattice (a = 3.859 Å), and is 8.5 Å thick, with its lowest 50% of atoms held. It has (111) terraces three atoms wide, between (100) steps. In rev-vdW-DF2's tests of this slab with Cl, CO and an adatom, a finer k-mesh than the energies' moved an energy of adsorption by up to 0.008 eV (0.4%), a wider cell (where the site was the same) by 0.009 eV (0.5%), and more held layers by 0.02 eV (1.2%), where the percentages are of those energies' mean size.", "method": "Plane-wave PAW DFT in our DFT code. rev-vdW-DF2 made the structures and vibrations, from starts that learned potentials proposed, and r²SCAN+rVV10, optB88-vdW and RPBE are single points on those structures. optB88-vdW is close kin to rev-vdW-DF2, so their agreement shows little. RPBE has no dispersion, so it binds large fragments too weakly, to the slab and to each other. A star marks what is adsorbed. Energies are electronic, with no zero-point energy unless they say so. PET-MAD ran with D3 dispersion. The slab is Ir120, with its lowest 60 atoms held, in a cell of 1.82 nm² by 27.5 Å, with a dipole correction. Its k-mesh is 2×2 shifted for structures and 2×2 shifted for energies, which are extrapolated from a Gaussian smearing of 0.2 eV. Each energy had a search for lower electronic states. rev-vdW-DF2's also tested for a magnet, and the other methods have spin only where it found one. In a bond or a structure the slab's atoms are marked (s) and the layer's (l), and z is from the slab's highest atom under the layer alone. Atoms count as bonded within 1.22 times the sum of their covalent radii plus 0.1 Å, and hollows of different stacking aren't told apart. Wavenumbers are with the slab held still, so by the reduced mass the stretch of a bond to one of its atoms is too low, by up to about half where that atom is much the lighter. The layer is held still too, so the stretch of a heavy atom's bond to one of its light atoms can be several times too low. The layer's copies are spectators, and whatever the equation names is added to them. Every structure has that same count, which stay whole on the slab but are arranged anew, and its energy is taken against the layer alone, as its own search arranged it, which needn't be the lowest way. What is added can squeeze the spectators into the rest of a small cell, which can cost more than on a wide face at this coverage. Only a metal atom that is added, bare or in a complex, may bond to spectators, and not if one of its ligands is their like. Any other bond to one counts as another species, and so as another step. Whether such a layer would form, or last at a process's temperature, isn't tested here.", "the_layer_alone_in_rev-vdW-DF2": {"copies_by_their_bonds": {"C to 1 Ir (×5)": 3}}, "known_errors": ["Against 9 binding energies of H, O and small molecules on Ru, Rh and Ir, derived from measurements, the mean absolute error was 0.33 eV (29% of the mean size) in rev-vdW-DF2, 0.49 (43%) in r²SCAN+rVV10, 0.33 (29%) in optB88-vdW and 0.29 (25%) in RPBE. In rev-vdW-DF2, all of them were too strong. RPBE's error is mostly that of NH₃ and two alkanes, which it binds too weakly or not at all. In rev-vdW-DF2, 7 differences between them of over 0.2 eV (0.61 on average) were 25% off, and 100% had the right sign. So rev-vdW-DF2 missed our pass mark (0.2 eV and 25%, with differences under 50% off and 85% right in sign). Trends between faces are barely tested. No measured case had a halogen, a precursor or a large ligand, or was on Mo or a compound.", "In all 26 whole reactions that were checked against tabulated enthalpies (of metal halides, carbonyls and RuO₄), all four methods put the way from the gaseous precursor to the film too far uphill, by a mean 1.6 to 1.9 eV a molecule (47% to 57% of the mean size). Their spread doesn't show this error, and how it's shared among the steps is unknown.", "That check is of clean faces. Among spectators only two values were checked, water's binding among O on Ru and CO's barrier to burning among O on Rh (with 0.44 of a layer, against the measured 0.5), and the mean absolute error was 0.18 eV (20% of the mean size) in rev-vdW-DF2, 0.33 (37%) in r²SCAN+rVV10, 0.18 (21%) in optB88-vdW and 0.27 (30%) in RPBE. These are too few for a pass.", "A lower arrangement may exist. A fragment that is no step's reactant has seldom had such a start.", "Of 161 random states and tops on covered faces, a search twice as long from another seed found one lower by over 0.1 eV for 29 (18%), by 1.12 eV at most, and only a higher one for 25. It found one for 1 of the 2 that had none.", "In 14 random cases with no spin in the narrower cells, VASP's r²SCAN+rVV10 gave the saddles' heights over their two ends within 0.008 eV of this program's on average (1.0% of their mean size), and 0.04 eV at worst."], "search": "The learned potential PET-MAD relaxed 56 starts, and then 32 changes to the lowest. The starts brought the free molecule down onto the layer or into a hole in it, or took its poses from the clean face, so a lower form may lie behind a barrier. One more had DFT's state on the clean face, held while the spectators settled. Some were set aside, as it broke up (2 starts). Another learned potential relaxed the lowest again. DFT relaxed 6 of the proposed structures. The given state is from one that was taken from the path of a step.", "reaction": "Ir(CH2CHCHCH2)Cp(g) → Ir(CH2CHCHCH2)(Cp)*", "its_energy_eV": {"covered": {"rev-vdW-DF2": -3.8, "r²SCAN+rVV10": -4.3, "optB88-vdW": -3.85, "RPBE": -1.47, "range": "2.83 eV, 84% of their mean size (0.50 eV without RPBE)", "signs": "agree"}, "clean": {"rev-vdW-DF2": -4.46, "r²SCAN+rVV10": -5.11, "optB88-vdW": -4.29, "RPBE": -1.84}}, "rise_from_the_clean_face_eV": {"rev-vdW-DF2": 0.66, "r²SCAN+rVV10": 0.8, "optB88-vdW": 0.44, "RPBE": 0.37, "range": "0.43 eV, 76% of their mean size (0.36 eV without RPBE)", "signs": "agree"}, "entrance": "PET-MAD pressed the molecule through the layer onto the slab and lifted it off in several ways, and DFT relaxed only the highest point of the lowest one or two, with the height of its centre held and springs that keep its bonds from stretching far, which can raise it. A point whose layer then moved by over 0.8 Å is passed over, so the easiest way in may be lower. It lay 4.6 Å from the slab, and at -0.26 eV against the free molecule in rev-vdW-DF2. So no clear barrier over the gas was seen, but the potential may hide one further in. The layer moved by up to 0.8 Å in that relaxation, so a point further in may lie higher.", "in_rev-vdW-DF2": {"bonded": "Ir to 3 Ir; C to 1 Ir (×3)", "bonded_on_the_clean_face": "Ir to 5 Ir; C to 1 Ir (×5)", "bonds_to_the_slab_Å": {"Ir1–Ir(s)": [2.64, 2.66, 2.69], "C2–Ir(s)": [2.16], "C5–Ir(s)": [2.23], "C7–Ir(s)": [2.11]}, "own_bonds_Å": {"C2–C5": 1.43, "C5–C7": 1.48, "Ir1–C9": 2.17, "C7–C9": 1.49, "Ir1–C12": 2.27, "Ir1–C14": 2.26, "C12–C14": 1.43, "Ir1–C16": 2.23, "C14–C16": 1.43, "Ir1–C18": 2.25, "C16–C18": 1.44, "Ir1–C20": 2.31, "C12–C20": 1.43, "C18–C20": 1.43}, "bader_charge_e": -0.05, "bader_charges_e": {"Ir1": 0.29, "C2": -0.12, "C5": -0.09, "C7": -0.08, "C9": -0.1, "C12": -0.08, "C14": -0.09, "C16": -0.1, "C18": -0.09, "C20": -0.09}, "work_function_eV": {"the_layer_alone": 4.24, "with_it": 3.84}, "wavenumbers_cm-1": "53 62 68 95 112 119 132 141 213 258 275 302 309 369 444 475 535 540 547 572 732 747 776 786 798 809 830 845 858 894 906 921 929 982 994 1011 1038 1043 1065 1093 1099 1153 1198 1240 1321 1323 1336 1351 1389 1398 1405 1441 2949 2954 3002 3015 3017 3070 3105 3107 3134 3145 3153", "to_the_nearest_spectators_Å": ["H3–H(l) 2.17", "C16–H(l) 2.73", "H8–H(l) 2.90"], "structure_Å": "Ir1 0.00 0.00 1.73; C2 0.53 3.99 2.11; H3 0.47 4.95 2.62; H4 -0.24 3.26 2.42; C5 1.81 3.51 1.70; H6 2.65 4.23 1.70; C7 2.20 2.09 1.61; H8 3.26 1.96 1.34; C9 1.68 1.08 2.58; H10 1.30 1.56 3.49; H11 2.44 0.33 2.82; C12 -0.75 0.04 3.87; H13 -0.20 0.54 4.66; C14 -0.55 -1.33 3.47; H15 0.13 -2.03 3.93; C16 -1.44 -1.57 2.37; H17 -1.56 -2.50 1.81; C18 -2.19 -0.36 2.12; H19 -2.96 -0.24 1.36; C20 -1.77 0.63 3.06; H21 -2.15 1.64 3.13; Ir(s) -0.79 -0.23 -0.83; Ir(s) 1.60 -1.12 -0.07; Ir(s) 1.10 1.54 -0.11; Ir(s) 0.61 4.19 -0.04; H(l) -1.42 5.86 2.08; H(l) -4.05 -2.33 2.59; H(l) 5.87 2.79 2.30"}, "run_times": ["a search for a fragment's layers with the learned potential PET-MAD (220 atoms): 7,544 s on 16 vCPUs (AMD EPYC).", "anneals by molecular dynamics, and relaxations with a learned potential, and not DFT (150 atoms): 92 s on one shared H100.", "relaxations with a learned potential, and not DFT, 2 runs (150 to 171 atoms): 2 to 3 s each on one shared H100.", "rev-vdW-DF2 relaxation of a slab in our DFT code, 10 runs (150 to 171 atoms): 554 to 1,514 s each on 16 vCPUs (AMD EPYC, Intel Xeon).", "rev-vdW-DF2 single point on a slab in our DFT code, with a search for lower electronic states, 6 runs (150 to 171 atoms): 99 to 1,992 s each on 16 vCPUs (AMD EPYC, Intel Xeon).", "a search for a fragment's poses with the learned potential PET-MAD (141 atoms): 1,799 s on 16 vCPUs (AMD EPYC).", "a search for a fragment's poses among spectators with the learned potential PET-MAD (171 atoms): 3,075 s on 16 vCPUs (Intel Xeon).", "a search for spectators' places around a held fragment with the learned potential PET-MAD (171 atoms): 287 s on 16 vCPUs (Intel Xeon).", "r²SCAN+rVV10 single point on a slab in our DFT code, with a search for lower electronic states, 4 runs (150 to 171 atoms): 309 to 799 s each on 16 vCPUs (AMD EPYC, Intel Xeon).", "optB88-vdW single point on a slab in our DFT code, with a search for lower electronic states, 4 runs (150 to 171 atoms): 106 to 197 s each on 16 vCPUs (AMD EPYC).", "RPBE single point on a slab in our DFT code, with a search for lower electronic states, 4 runs (150 to 171 atoms): 76 to 123 s each on 16 vCPUs (AMD EPYC, Intel Xeon).", "rev-vdW-DF2 force constants of an adsorbate by finite differences in our DFT code, 4 runs (171 atoms): 1,305 to 3,089 s each on 16 vCPUs (AMD EPYC, Intel Xeon).", "rev-vdW-DF2 relaxation with a molecule's height held in our DFT code, with the learned potential PET-MAD choosing the steps, 2 runs (171 atoms): 2,452 to 3,102 s each on 16 vCPUs (Intel Xeon)."]}